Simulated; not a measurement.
{"formula": "Co(N2H5)2(SO4)2", "space_group": "P-1", "property": "refractive index and optical absorption", "method": {"name": "r²SCAN+U+rVV10 by independent particles, moved to HSE06's gap, without excitons, local fields, phonons or spin–orbit coupling", "program": "dft", "known_error": "We have no test on magnets, and in our tests on 54 other crystals with direct gaps over 1.2 eV, it missed the refractive index measured below the gap by 3% on average."}, "notes": ["In a magnet one shift for all transitions is crude, and those within an ion's own shell, which colour many such crystals, are missing. Local fields would lower the index and the absorption most for light polarised perpendicular to its chains.", "The onsets share the error of HSE06's gap. In our tests on 44 magnetic insulators of 3d metals, HSE06 missed the measured gap, mostly an edge of absorption, by 0.7 eV on average, and was usually too wide.", "The remaining notes are on the crystal's structure and ground state.", "In our tests on oxides, the gap in r²SCAN with a U missed measured ones by 0.5 eV on average, and was about as often too wide as too narrow.", "r²SCAN+U+rVV10 can choose the wrong magnetic order, or give one to a crystal that really has none."], "caution": "The crystal's structure or ground state is in some doubt; see the notes after the results.", "structure": {"cell": {"a": 5.322, "b": 5.729, "c": 7.25, "alpha": 92.91, "beta": 105.5, "gamma": 98.5}, "sites": [["Co", "1a", 0, 0, 0], ["N", "2i", 0.063, 0.8269, 0.2558], ["N", "2i", 0.2599, 0.6747, 0.2834], ["H", "2i", 0.1209, 0.941, 0.378], ["H", "2i", 0.108, 0.2774, 0.7376], ["H", "2i", 0.2126, 0.5471, 0.1701], ["H", "2i", 0.2778, 0.5972, 0.412], ["H", "2i", 0.4373, 0.7809, 0.2882], ["S", "2i", 0.3609, 0.7481, 0.7809], ["O", "2i", 0.1611, 0.7288, 0.8924], ["O", "2i", 0.3045, 0.529, 0.6491], ["O", "2i", 0.34, 0.9552, 0.668], ["O", "2i", 0.3708, 0.2333, 0.0844]], "relaxed_in": "r²SCAN+U+rVV10 (U = 2.3 eV on Co)", "starting_structure": "a calculated one from the Materials Cloud three-dimensional crystals database, as copied in the data set Massive Atomic Diversity"}, "values": {"refractive_index_at_long_wavelengths": 1.63, "electronic_permittivity": 2.65, "refractive_index_at_589_nm": 1.64, "refractive_index_at_589_nm_by_polarisation": {"at 27° from c": 1.63, "at 46° from b": 1.64, "at 35° from a": 1.65}, "birefringence_at_long_wavelengths": 0.021, "birefringence_at_589_nm": 0.022, "abbe_number": 74, "onset_of_direct_absorption_at_1_per_μm_eV": 5.83, "onset_above_band_gap_eV": 0.81, "onset_of_direct_absorption_at_10_per_μm_eV": 5.96, "direct_absorption_at_589_nm_per_μm": 0, "efficiency_of_an_ideal_solar_cell_0.5_μm_thick_by_direct_absorption_percent": 0.0}, "ground_state": {"method": "r²SCAN+U+rVV10", "program": "dft", "energy_above_hull_meV_per_atom": 87, "magnetic_order": "antiferromagnetic"}, "notes_on_the_results": {"notes": ["Every transition is moved up by 1.35 eV, which makes the least direct gap 5.03 eV, as in HSE06. That is also its band gap, to within 0.02 eV.", "The transition across r²SCAN+U+rVV10's least direct gap is weak: its Kane energy 2|p|²/m is 0.01 eV, as a mean over polarisations. No transition at that point up to 3.0 eV higher has a mean Kane energy of 1 eV.", "Direct absorption that is under 1 per μm, but can still matter in a thick piece, begins at the least direct gap of 5.03 eV.", "Some polarisation reaches 1 per μm at 5.57 eV, and each has done so by 6.56 eV. But they don't all reach it at once until 6.99 eV.", "Up to 12 eV, the mean ε₂, smoothed, has peaks of 0.40 at 6.0 eV, 0.36 at 7.3 eV and 3.3 at 11.5 eV.", "The remaining notes are on the crystal's structure and ground state.", "One compound that might be among its lowest competing phases, Co₉S₈ (structure by analogy, space group C222, with 34 atoms in its primitive cell), went uncalculated, so the energy above the hull may be too low."]}, "run_times": {"this_property": ["HSE06 single point with band energies (50 atoms, 18 k-points, bands at 6 k-points, spin-polarised): 2.8 min on 16 vCPUs (AMD EPYC).", "r²SCAN+U+rVV10 single point with independent-particle optics, 2 runs (50 atoms, 96 k-points, spin-polarised): 3.0 min (1 k-point for the optics, 82 empty bands) and 50 min (120 empty bands) on 16 vCPUs (AMD EPYC).", "Together these used 15 vCPU-hours."]}}